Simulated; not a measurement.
{"formula": "La4COS2", "space_group": "P2/m", "property": "orbital make-up of the electronic states", "method": {"name": "r²SCAN, with Löwdin's projections of the states", "program": "our DFT code", "known_error": "In our tests on 61 crystals, our DFT code and VASP agreed within 0.05 eV on a centre and 1 point on a share nine times in ten, but another choice of orbitals often changes a share by 10 to 60% of itself, and typically moves a centre by 0.1 eV, or by 0.3 for an early metal's d and 0.7 for a metal's p."}, "notes": ["Our DFT code projects the states on free atoms' orbitals, made orthogonal by Löwdin's method, and our own script averages over energy, so counts and shares are approximate.", "A shell's centre is the mean energy of the middle 80% of its filled states, over all its element's atoms, and its marks are the means around their 10% and 90% points. Its count includes its share of the bonds, so a formally empty shell has one too.", "What a shell has below the lowest energy that is counted, as in the 2s bands of N, O and F, is left out, so its count can be short.", "Energies are from the Fermi level, and states are counted down to −12 eV. A shell may have gaps between its marks, so its centre is a mean and needn't be a level. Weight in a distant band can pull a mark far out, and the centre too.", "Densities of states are of both spins, and are converged to about 5%, except beside narrow peaks and in dips. Those at the Fermi level are averaged over about 0.1 eV, so beside a steep edge they take in its tail.", "The rest of the states lies in shells that aren't named, such as most elements' outer s, or in no orbital, as between the atoms. Most metals' empty p shells aren't projected on, so their neighbours' counts and shares take in part of that weight.", "The d shell of La is wide enough to take in part of the neighbours' states, so its weight in the filled states and at the Fermi level can be too high.", "The f shell of La is empty in the free atom, so its count is mixed in from other states, and its weight in the filled states and at the Fermi level depends much on the projection."], "values": {"filled_shells": {"La 5d": {"electrons_per_atom": 1.7, "centre_eV": -2.77, "lower_mark_eV": -5.9, "upper_mark_eV": -0.3}, "La 4f": {"electrons_per_atom": 0.2, "centre_eV": -2.47, "lower_mark_eV": -5.0, "upper_mark_eV": -0.2}, "C 2p": {"electrons_per_atom": 3.1, "centre_eV": -1.54, "lower_mark_eV": -2.0, "upper_mark_eV": -1.2}, "O 2p": {"electrons_per_atom": 4.8, "centre_eV": -4.7, "lower_mark_eV": -5.2, "upper_mark_eV": -3.9}, "S 3p": {"electrons_per_atom": 4.5, "centre_eV": -4.21, "lower_mark_eV": -5.0, "upper_mark_eV": -3.4}}, "states_at_the_fermi_level_per_eV_per_atom": 0.39, "mean_states_per_eV_per_atom_in_ranges_from_the_fermi_level": {"−1.5 to 0 eV": 0.36, "−0.3 to 0 eV": 0.38, "0 to 0.3 eV": 0.37, "0 to 1.5 eV": 0.51}, "shares_at_the_fermi_level_percent": {"La 5d": 76, "La 4f": 12, "S 3p": 4, "C 2p": 4, "O 2p": 1, "the rest": 3}, "states_at_the_fermi_level_per_eV_per_atom_of_its_element": {"La 5d": 0.59, "La 4f": 0.095, "C 2p": 0.12, "O 2p": 0.037, "S 3p": 0.061}}, "structure": {"cell": {"a": 6.759, "b": 3.946, "c": 7.046, "beta": 108.63}, "sites": [["La", "2m", 0.2556, 0, 0.7827], ["La", "2n", 0.239, 0.5, 0.2166], ["C", "1a", 0, 0, 0], ["O", "1e", 0.5, 0.5, 0], ["S", "1f", 0, 0.5, 0.5], ["S", "1g", 0.5, 0, 0.5]], "relaxed_in": "r²SCAN", "starting_structure": "a calculated one from the Alexandria database"}, "ground_state": {"method": "r²SCAN", "program": "our DFT code", "energy_above_hull_meV_per_atom": 44, "magnetic_order": "none"}, "notes_on_the_results": {"notes": ["Within 1.5 eV of the Fermi level the density of states, per eV and atom and averaged over about 0.1 eV, is highest (1.50) at the lower end of that range. Within 1.5 eV of the Fermi level it is lowest (0.081) at −1.05 eV."]}, "run_times": {"this_property": ["Our DFT code, r²SCAN single point with density of states (8 atoms, 324 k-points, 1,700-point k-mesh for the density of states): 26 s on 16 vCPUs (AMD EPYC)."]}}